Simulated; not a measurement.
{"title": "Co-reactant's ligand exchange, on β-Si₃N₄(0001) with 6.0 NH₂ and 6.0 NH per nm²: first SiI₄ binds at N–H and loses I as HI; and in this step NH₃ replaces the grafted group's I with NH₂, releasing HI", "sort": "co-reactant's ligand exchange", "process": "Steps of this sort occur in a co-reactant's half-cycle of atomic layer deposition. These molecules and this surface are one of many combinations that were calculated for comparison, and need not be a working process.", "equation": "N–SiI₃* + NH₃ → N–SiI₂(NH₂)* + HI", "notation": "A star marks what is bound to the surface. The atoms before a grafted atom count the surface's hydrogens that its ligands have taken, and it may be bonded to more.", "surface": "β-Si₃N₄(0001) with 6.0 NH₂ and 6.0 NH per nm², carrying the product of N–H* + SiI₄ → N–SiI₃* + HI. Its Si atom is bonded to one NH of the face's own", "molecules": ["SiI₄, silicon tetraiodide", "NH₃, ammonia", "HI, hydrogen iodide"], "series": [{"series": "on several surfaces: first SiI₄ binds at X–H and loses I as HI; and in this step NH₃ replaces the grafted group's I with NH₂, releasing HI", "what_changes": "the surface", "here": "β-Si₃N₄(0001) with 6.0 NH₂ and 6.0 NH per nm²"}, {"series": "on β-Si₃N₄(0001) with 6.0 NH₂ and 6.0 NH per nm²: first SiL₄ binds at N–H and loses L as HL; and in this step NH₃ replaces the grafted group's L with NH₂, releasing HL", "what_changes": "the ligand L", "here": "I"}, {"series": "on β-Si₃N₄(0001) with 6.0 NH₂ and 6.0 NH per nm²: first a precursor of Si binds at N–H and loses I as HI; and in this step NH₃ replaces the grafted group's I with NH₂, releasing HI", "what_changes": "the rest of the precursor", "here": "SiI₄"}], "method": {"slab": "The slab was cut from the bulk crystal, with five atomic planes. Its lowest layers are held at the bulk's places, and their cut bonds are capped with H. Its top was annealed with the learned potential PET-MAD-S 1.6, and r²SCAN+rVV10 then chose among several forms. The cell has r²SCAN+rVV10's own lattice constants. The crystal's own narrow channels run straight through the slab, to its held back. For this record DFT relaxed all but the 60 held atoms of the slab's 162 (Si₄₆N₆₉H₄₄I₃), in a periodic cell of 13.16 by 13.16 Å at 120° (1.50 nm²) that is 25 Å high. Any DFT that went into making the slab beforehand, as for its lattice constants, was done in our DFT code, another plane-wave PAW code.", "dft": "Plane-wave PAW DFT in VASP 6.6.1, with a cutoff of 500 eV, the Γ point alone, Gaussian smearing of 0.01 eV and a dipole correction. Each gas is one molecule in a box, at the same cutoff. The PAW datasets are VASP's H_GW, I, N_GW_new and Si, whose projectors are applied in real space on slabs. Structures were converged on r²SCAN+rVV10's own forces, to 0.03 eV/Å unless a doubt says otherwise, by our optimiser, in which a learned potential only chooses the next point. Each energy is then a single point from a fresh start, with its total moment held at a whole number. Where a closed shell on a slab had orbitals that polarise easily, or a narrow gap, a start with opposed moments was tried too, and a triplet if that won, if the gap was narrow or, in r²SCAN+rVV10, if one atom had filled and empty levels close together. A molecule with a small gap was tried at other total moments. Other methods began from r²SCAN+rVV10's moments, and on a slab kept an open shell's total. The lowest state is given, and that search can miss a lower one. The values in HSE06-D3(BJ), rev-vdW-DF2 and RPBE are such single points on r²SCAN+rVV10's structures, and not those methods' own minima or saddles. RPBE has no dispersion term, so can put a state that dispersion binds, as it does a large adsorbed molecule, far too high. Short launches in RPBE start each run, seed its spins, and print the charges of r²SCAN+rVV10's orbitals, which they then hold still. Their energies and forces, of which VASP can warn, aren't used.", "search": "Paths were searched with the potential PET-MAD (PET-MAD-S 1.6, learned from r²SCAN without spin), with D3(BJ) added. From 12 choices of reacting atoms it relaxed 221 poses with the bonds half made, tried to climb from 33 of them to saddles, and drove the bonds from 20 other starts, and found 32 paths, repeats included. The choices were of these sorts: at the grafted Si, with the molecule's hydrogen going straight to the I; at the grafted Si, with the proton brought to an NH bonded to two Si; at the grafted Si, with the proton brought to an NH₂ bonded to one Si. A second learned potential made 159 further searches for saddles and relaxed 200 poses of the adsorbed gas. 8 of the lowest paths were then tried in DFT. The record gives one that runs downhill from the gas if there is one, and otherwise the lowest, preferring those without side reactions. Each saddle has a negative curvature in DFT, and was followed down on both sides. A lower path, or another reaction altogether, may exist. Any barrier between the gas and the path's start wasn't searched for in DFT.", "clusters": "A value “on a cluster” is the slab's in HSE06-D3(BJ), plus the named method's less HSE06-D3(BJ)'s on H5I3N2Si, which is cut from each structure around the reacting atoms, with H on its 1 cut bonds. A gas is its own cluster. Those runs are PySCF's, all-electron and scalar-relativistic (X2C), with density fitting and no counterpoise correction. The functionals are in x2c-TZVPPall with added diffuse functions, and the VV10 and rVV10 terms are evaluated on densities that were converged without them. CCSD(T) is on restricted Hartree–Fock orbitals in x2c-TZVPPall, with a frozen core, and without the empty natural orbitals that MP2 and HSE06 hardly fill. MP2 adds those orbitals and the step to x2c-QZVPPall with diffuse functions, without extrapolating. Whatever the cluster leaves out, such as most of a molecule's binding by dispersion, stays the hybrid's. As a test of the cut, the change from r²SCAN+rVV10 to HSE06-D3(BJ) in the barrier differs by 0.06 eV between cluster and slab, or 9% of that value. In six other cases, ωB97M-V's values on a cluster lay a mean 0.07 eV (6%) from its values on the whole slab in our DFT code, mostly binding more, and 0.19 eV (25%) for one adsorption.", "zero_point_terms": "They are harmonic, from the vibrations of 10 atoms at and around the reacting bonds, with all the others held. Each is for r²SCAN+rVV10's own states, and needn't suit a method whose value is between others. DFT's are from central differences of 0.03 Å, which soften the turning of an X–H, so that a free H₂'s or HF's reads up to about 200i cm⁻¹. "}, "known_errors": ["This sort of step missed our check against measurements. Against 4 measured apparent activation energies, of silanes with silica's OH and of water with Al–CH₃, with zero-point terms added, r²SCAN+rVV10 was off by 0.27 eV on average (31% of their mean size), and too low in 2. On the same structures the error was 0.26 eV (30%) in HSE06-D3(BJ), 0.28 eV (33%) in rev-vdW-DF2, 0.48 eV (56%) in RPBE. Of 5 differences over 0.3 eV between those cases, r²SCAN+rVV10 had the right sign in 3, and was off by 0.45 eV (55%) on average. One reference was measured in supercritical CO₂, and one is our slope through two measured rates. No barrier of a metal precursor, or on a nitride, was checked. As a rough test of energies, one molecule's ligand exchanges in r²SCAN+rVV10 released this share of a whole cycle's measured heat, which includes the film's condensation: 72% for Al₂O₃. These checks, and any counts of repeated searches, are from calculations in our DFT code, another code. On our DFT code's structures for 81 cases, VASP's barriers and energies differed from that code's by a mean 0.016 eV in r²SCAN+rVV10 (1.4% of their mean size), by 0.009 eV or less in HSE06-D3(BJ) and RPBE (under 1%), and by 0.031 eV in rev-vdW-DF2 (3%). In the 38 quickest of 64 cases that were repeated whole, r²SCAN+rVV10's values differed by a median 0.013 eV (1%). But three of those searches ended with another path or site, and had values up to fourfold, or 1.5 eV, apart.", "In 97 random steps of this kind, searched with one potential, a second search with twice the tries found a path more than 0.1 eV lower, or one with no barrier, in 16, where barriers averaged 0.9 eV. Three slower ones hadn't ended, and neither search can find a mechanism that wasn't among its routes.", "In our DFT code, a finer k-mesh moved barriers and reaction energies by under 0.01 eV on average (under 1%), and by 0.17 eV at most.", "Energies are electronic ones, extrapolated to no smearing, with no zero-point, thermal or entropy terms and no spin–orbit coupling. They hold for this slab and coverage, and the slab's size wasn't varied for this case."], "reacting_bonds": {"site_and_mechanism": "at the grafted Si, with the molecule's hydrogen going straight to the I", "bonds_to_form": ["Si159–N163"], "bonds_to_break": ["N163–H164", "Si159–I162"], "pairs_that_the_search_drew_together": ["H164–I162"]}, "outcome": "Two saddles were found on the path. The path's largest rise is from intermediate 2 to the products apart.", "values": [{"quantity": "barrier", "definition": "The energy of saddle 1 less that of the adsorbed complex. It's the path's largest rise from a minimum to a later saddle. The path itself starts 0.18 eV above the latter, and no barrier between those two was calculated. In HSE06-D3(BJ), another of the path's saddles or minima gives a larger value, which is the one given.", "eV": {"r²SCAN+rVV10": 0.61, "CCSD(T) on a cluster": 0.6, "HSE06-D3(BJ)": 0.62, "rev-vdW-DF2": 0.55, "RPBE": 0.58, "ωB97M-V on a cluster": 0.56}, "agreement": "The slab's 3 methods with dispersion span 0.07 eV, or 11% of r²SCAN+rVV10's value.", "zero_point_term_to_add_eV": {"r²SCAN+rVV10": -0.07}}, {"quantity": "saddle's energy from the gas", "definition": "The energy of saddle 1 less that of the reactants apart. It's negative where the saddle lies below the gas's level.", "eV": {"r²SCAN+rVV10": 0.09, "CCSD(T) on a cluster": 0.24, "HSE06-D3(BJ)": 0.09, "rev-vdW-DF2": 0.11, "RPBE": 0.67, "ωB97M-V on a cluster": 0.15}, "agreement": "The slab's 3 methods with dispersion agree on the sign, and span 0.02 eV. RPBE, without dispersion, has the same sign as r²SCAN+rVV10.", "zero_point_term_to_add_eV": {"r²SCAN+rVV10": 0.11}}, {"quantity": "reverse barrier, out of an earlier well", "definition": "The energy of saddle 1 less that of intermediate 2. It's the largest such rise on the way back from the path's end. Intermediate 2 comes before the step's own change is complete, and from the path's end back to it the largest rise is only 0.02 eV in r²SCAN+rVV10.", "eV": {"r²SCAN+rVV10": 0.87, "CCSD(T) on a cluster": 0.87, "HSE06-D3(BJ)": 0.83, "rev-vdW-DF2": 0.77, "RPBE": 0.95, "ωB97M-V on a cluster": 0.87}, "agreement": "The slab's 3 methods with dispersion span 0.10 eV, or 11% of r²SCAN+rVV10's value.", "zero_point_term_to_add_eV": {"r²SCAN+rVV10": 0.03}}, {"quantity": "largest rise", "definition": "Each method's own largest rise from one state to a later one, between the reactants and the products, among the states that it calculated. In r²SCAN+rVV10 it's from intermediate 2 to the products apart.", "eV": {"r²SCAN+rVV10": 0.9, "CCSD(T) on a cluster": 0.81, "HSE06-D3(BJ)": 1.01, "rev-vdW-DF2": 0.85, "RPBE": 0.67, "ωB97M-V on a cluster": 0.88}, "agreement": "The slab's 3 methods with dispersion span 0.16 eV, or 18% of r²SCAN+rVV10's value.", "zero_point_term_to_add_eV": {"r²SCAN+rVV10": -0.16}}, {"quantity": "adsorption energy", "definition": "The energy of the adsorbed complex less that of the reactants apart. It's negative where the gas binds. In that state Si159–N163 formed already, though none of the step's bonds has parted. Only places near the reacting sites were searched.", "eV": {"r²SCAN+rVV10": -0.52, "CCSD(T) on a cluster": -0.37, "HSE06-D3(BJ)": -0.46, "rev-vdW-DF2": -0.44, "RPBE": 0.09, "ωB97M-V on a cluster": -0.41}, "agreement": "The slab's 3 methods with dispersion agree on the sign, and span 0.08 eV, or 15% of r²SCAN+rVV10's value. RPBE, without dispersion, has the opposite sign to r²SCAN+rVV10.", "zero_point_term_to_add_eV": {"r²SCAN+rVV10": 0.18}}, {"quantity": "reaction energy", "definition": "The energy of the products apart less that of the reactants apart. It's negative where the step releases energy. The surface after was relaxed from this path's end, and may not be in its lowest form.", "eV": {"r²SCAN+rVV10": 0.12, "CCSD(T) on a cluster": 0.17, "HSE06-D3(BJ)": 0.28, "rev-vdW-DF2": 0.19, "RPBE": 0.11, "ωB97M-V on a cluster": 0.16}, "agreement": "The slab's 3 methods with dispersion agree on the sign, and span 0.16 eV, or 133% of r²SCAN+rVV10's value. RPBE, without dispersion, has the same sign as r²SCAN+rVV10.", "zero_point_term_to_add_eV": {"r²SCAN+rVV10": -0.08}}, {"quantity": "reaction energy to the lowest product found", "definition": "The same equation's energy, to the lowest product of a separate search over sites and conformers, which a learned potential proposed and DFT relaxed. No path to that product was calculated. This case's series take this value. Its route or site, before it relaxed: at the grafted Si, with the proton brought to an NH₂ bonded to one Si. In it N151 is bonded to H157, H154 and Si92; Si159 is bonded to N134, N163, I161 and I162; N163 is bonded to H165, H166 and Si159.", "eV": {"r²SCAN+rVV10": 0.02, "HSE06-D3(BJ)": 0.2, "rev-vdW-DF2": 0.11, "RPBE": -0.02}, "agreement": "The slab's 3 methods with dispersion agree on the sign, and span 0.18 eV."}, {"quantity": "reaction energy before anything leaves", "definition": "The energy of the path's end less that of the reactants apart.", "eV": {"r²SCAN+rVV10": -0.22, "CCSD(T) on a cluster": -0.17, "HSE06-D3(BJ)": -0.14, "rev-vdW-DF2": -0.14, "RPBE": 0.14, "ωB97M-V on a cluster": -0.18}, "agreement": "The slab's 3 methods with dispersion agree on the sign, and span 0.08 eV, or 36% of r²SCAN+rVV10's value. RPBE, without dispersion, has the opposite sign to r²SCAN+rVV10.", "zero_point_term_to_add_eV": {"r²SCAN+rVV10": -0.06}}, {"quantity": "desorption energy of what leaves", "definition": "The energy of the products apart less that of the path's end. It includes the surface's relaxation afterwards, and no barrier to it was searched for.", "eV": {"r²SCAN+rVV10": 0.34, "CCSD(T) on a cluster": 0.34, "HSE06-D3(BJ)": 0.42, "rev-vdW-DF2": 0.34, "RPBE": -0.02, "ωB97M-V on a cluster": 0.34}, "agreement": "The slab's 3 methods with dispersion agree on the sign, and span 0.08 eV, or 24% of r²SCAN+rVV10's value.", "zero_point_term_to_add_eV": {"r²SCAN+rVV10": -0.02}}], "rate_constants": {"about": "log₁₀ of rates in s⁻¹ over one saddle at one site, by harmonic transition-state theory. Each takes its method's energies, and r²SCAN+rVV10's quantum vibrations of the atoms that the zero-point terms cover, with those under 50 cm⁻¹ raised to that. The spread is that of the methods with dispersion. It isn't the whole error, since tunnelling, other paths, anharmonic motion and the other atoms' entropy are left out. None is given where a barrier is too low for the theory, or from a molecule that the method binds by under 3kT. They haven't been checked against measurements, and aren't rates of growth or etching.", "tables": [{"of": "From the gas over saddle 1. It's for a free site and an ideal gas at 1 Torr, and holds while adsorbed molecules mostly desorb again. None is given where they would mostly fill the site.", "rates": [{"celsius": 100, "log10_per_second": {"r²SCAN+rVV10": -0.9, "CCSD(T) on a cluster": -2.9, "HSE06-D3(BJ)": -1.0, "rev-vdW-DF2": -1.2, "RPBE": -8.7, "ωB97M-V on a cluster": -1.8}, "spread_in_decades": 2.0}, {"celsius": 200, "log10_per_second": {"r²SCAN+rVV10": -0.4, "CCSD(T) on a cluster": -2.0, "HSE06-D3(BJ)": -0.5, "rev-vdW-DF2": -0.7, "RPBE": -6.6, "ωB97M-V on a cluster": -1.1}, "spread_in_decades": 1.6}, {"celsius": 300, "log10_per_second": {"r²SCAN+rVV10": -0.1, "CCSD(T) on a cluster": -1.4, "HSE06-D3(BJ)": -0.2, "rev-vdW-DF2": -0.4, "RPBE": -5.2, "ωB97M-V on a cluster": -0.7}, "spread_in_decades": 1.3}, {"celsius": 400, "log10_per_second": {"r²SCAN+rVV10": 0.1, "CCSD(T) on a cluster": -1.0, "HSE06-D3(BJ)": 0.0, "rev-vdW-DF2": -0.1, "RPBE": -4.3, "ωB97M-V on a cluster": -0.4}, "spread_in_decades": 1.1}]}, {"of": "From the adsorbed complex over saddle 1. The molecule can desorb instead, so this doesn't rank gases by how readily they react. In HSE06-D3(BJ) another saddle or minimum gives a larger rise, so there the step is probably slower. Another stretch of the step rises by more than this barrier, so the whole step can be slower.", "rates": [{"celsius": 100, "log10_per_second": {"r²SCAN+rVV10": 5.3, "CCSD(T) on a cluster": 5.4, "HSE06-D3(BJ)": 6.1, "rev-vdW-DF2": 6.1, "RPBE": null, "ωB97M-V on a cluster": 5.9}, "spread_in_decades": 0.8}, {"celsius": 200, "log10_per_second": {"r²SCAN+rVV10": 6.9, "CCSD(T) on a cluster": 7.0, "HSE06-D3(BJ)": 7.5, "rev-vdW-DF2": 7.5, "RPBE": null, "ωB97M-V on a cluster": 7.4}, "spread_in_decades": 0.6}, {"celsius": 300, "log10_per_second": {"r²SCAN+rVV10": 8.0, "CCSD(T) on a cluster": 8.0, "HSE06-D3(BJ)": 8.5, "rev-vdW-DF2": 8.5, "RPBE": null, "ωB97M-V on a cluster": 8.4}, "spread_in_decades": 0.5}, {"celsius": 400, "log10_per_second": {"r²SCAN+rVV10": 8.7, "CCSD(T) on a cluster": 8.8, "HSE06-D3(BJ)": 9.1, "rev-vdW-DF2": 9.1, "RPBE": null, "ωB97M-V on a cluster": 9.1}, "spread_in_decades": 0.4}]}, {"of": "Backwards from intermediate 2 over saddle 1.", "rates": [{"celsius": 100, "log10_per_second": {"r²SCAN+rVV10": 0.0, "CCSD(T) on a cluster": 0.0, "HSE06-D3(BJ)": 0.6, "rev-vdW-DF2": 1.4, "RPBE": -1.0, "ωB97M-V on a cluster": 0.0}, "spread_in_decades": 1.4}, {"celsius": 200, "log10_per_second": {"r²SCAN+rVV10": 2.7, "CCSD(T) on a cluster": 2.6, "HSE06-D3(BJ)": 3.1, "rev-vdW-DF2": 3.7, "RPBE": 1.8, "ωB97M-V on a cluster": 2.7}, "spread_in_decades": 1.1}, {"celsius": 300, "log10_per_second": {"r²SCAN+rVV10": 4.4, "CCSD(T) on a cluster": 4.3, "HSE06-D3(BJ)": 4.7, "rev-vdW-DF2": 5.2, "RPBE": 3.6, "ωB97M-V on a cluster": 4.4}, "spread_in_decades": 0.9}, {"celsius": 400, "log10_per_second": {"r²SCAN+rVV10": 5.6, "CCSD(T) on a cluster": 5.5, "HSE06-D3(BJ)": 5.9, "rev-vdW-DF2": 6.3, "RPBE": 4.9, "ωB97M-V on a cluster": 5.6}, "spread_in_decades": 0.8}]}]}, "notes": ["Where two minima follow each other on the path, the saddle between them wasn't located. They can differ in conformation or in bonding.", "HSE06-D3(BJ)'s exact exchange is on VASP's coarser grid (PRECFOCK = Fast). "], "states": {"about": "All of these are r²SCAN+rVV10's, unless a key names another method. An atom's number is its place in the cell, and a bonded neighbour is any atom within about 1.3 times the sum of the covalent radii, which at a saddle can be a mere contact. Energies count from the surface before the step, with any arriving gas far away. An imaginary wavenumber is from DFT's curvature along a direction that the optimiser's model gave, so its size is roughly a lower limit. Stiff vibrations are the harmonic ones above 1300 cm⁻¹, of the atoms around the reacting bonds alone. A slab's gap and edges are those of the whole thin slab at its k-points, surface states and underside included, so they aren't the material's own. Where a molecule has no bound empty level, its LUMO is a state of its box. The dipole is the whole cell's, and is positive where its positive end is on top. Bader's charges are from VASP's smooth valence density, in basins that critic2 found, and in tests lay up to 0.23 e from those of our DFT code (about 6% of Si's, and 10% of H's). ", "in_order": [{"state": "the surface before the step", "is": "a minimum", "lengths_Å": {"Si159–I162": 2.47}, "stiff_vibrations_per_cm": [2907], "bonded_neighbours_Å": {"Si159": "N134 1.67, I162 2.47, I161 2.47, I160 2.47", "I162": "Si159 2.47"}, "bader_charges_e": {"Si159": 2.31, "I162": -0.54}, "gap_eV": {"r²SCAN+rVV10": 2.33, "HSE06-D3(BJ)": 3.13}, "band_edges_from_the_vacuum_eV": {"r²SCAN+rVV10": {"highest_filled": -4.91, "lowest_empty": -2.58}, "HSE06-D3(BJ)": {"highest_filled": -5.52, "lowest_empty": -2.39}}, "dipole_e_Å": 0.2}, {"state": "the arriving gas", "is": "a molecule of NH₃", "lengths_Å": {"N163–H164": 1.01}, "stiff_vibrations_per_cm": [1663, 1665, 3449, 3570, 3574], "bonded_neighbours_Å": {"N163": "H165 1.01, H164 1.01, H166 1.01", "H164": "N163 1.01"}, "bader_charges_e": {"N163": -1.23, "H164": 0.41}, "homo_lumo_gap_eV": {"r²SCAN+rVV10": 6.21, "HSE06-D3(BJ)": 6.75}}, {"state": "the adsorbed complex", "is": "a minimum off the path, the lowest that was found with the gas whole, which may lie at another site", "energy_eV": -0.52, "lengths_Å": {"N163–H164": 1.04, "N163–Si159": 1.91, "H166–N142": 1.83}, "stiff_vibrations_per_cm": [1468, 1627, 1650, 2854, 3108, 3346, 3479], "bonded_neighbours_Å": {"N142": "H146 1.01, H148 1.02, Si89 1.74", "Si159": "N134 1.71, N163 1.91, I161 2.56, I160 2.57, I162 2.72", "N163": "H165 1.02, H164 1.04, H166 1.05, Si159 1.91", "H164": "N163 1.04", "H166": "N163 1.05"}, "bader_charges_e": {"N142": -1.63, "Si159": 2.32, "N163": -1.54, "H164": 0.51, "H166": 0.53, "sum over the atoms from the gas": -0.03}, "gap_eV": {"r²SCAN+rVV10": 2.56, "HSE06-D3(BJ)": 3.38}, "dipole_e_Å": -0.35}, {"state": "the path's start", "is": "a minimum", "energy_eV": -0.34, "lengths_Å": {"Si159–N163": 1.94, "N163–H164": 1.02, "Si159–I162": 2.58, "H164–I162": 3.03}}, {"state": "saddle 1", "is": "a saddle", "energy_eV": 0.09, "lengths_Å": {"Si159–N163": 1.89, "N163–H164": 1.03, "Si159–I162": 3.09, "H164–I162": 2.47}, "angles_deg": {"H164–N163–Si159": 108, "I162–Si159–N163": 75}, "stiff_vibrations_per_cm": [1307, 1388, 1586, 1628, 2559, 2978, 3214, 3438], "bonded_neighbours_Å": {"Si159": "N134 1.68, N163 1.89, I160 2.50, I161 2.60, I162 3.09", "I162": "Si159 3.09", "N163": "H165 1.02, H164 1.03, H166 1.07, Si159 1.89", "H164": "N163 1.03"}, "bader_charges_e": {"Si159": 2.36, "I162": -0.64, "N163": -1.55, "H164": 0.51}, "gap_eV": {"r²SCAN+rVV10": 2.28, "HSE06-D3(BJ)": 3.11}, "dipole_e_Å": -0.07}, {"state": "intermediate 1", "is": "a minimum", "energy_eV": -0.56, "lengths_Å": {"Si159–N163": 1.84, "N163–H164": 1.07, "Si159–I162": 4.5, "H164–I162": 2.44}}, {"state": "intermediate 2", "is": "a minimum", "energy_eV": -0.78, "lengths_Å": {"Si159–N163": 1.82, "N163–H164": 1.05, "Si159–I162": 5.01, "H164–I162": 2.5}, "stiff_vibrations_per_cm": [1371, 1464, 1581, 1616, 2099, 2649, 2925, 3450], "bonded_neighbours_Å": {"Si159": "N134 1.66, N163 1.82, I160 2.44, I161 2.45", "I162": "none", "N163": "H165 1.02, H164 1.05, H166 1.11, Si159 1.82", "H164": "N163 1.05"}, "bader_charges_e": {"Si159": 2.59, "I162": -0.77, "N163": -1.59, "H164": 0.51}, "gap_eV": {"r²SCAN+rVV10": 2.86, "HSE06-D3(BJ)": 3.45}, "dipole_e_Å": -0.39}, {"state": "saddle 2", "is": "a saddle", "energy_eV": -0.21, "lengths_Å": {"Si159–N163": 1.7, "N163–H164": 2.96, "Si159–I162": 5.13, "H164–I162": 1.62}, "angles_deg": {"H164–N163–Si159": 97, "I162–Si159–N163": 53}, "stiff_vibrations_per_cm": [1334, 1581, 2249, 2919, 3284, 3595], "bonded_neighbours_Å": {"Si159": "N134 1.67, N163 1.70, I160 2.49, I161 2.50", "I162": "H164 1.62", "N163": "H165 1.01, H166 1.03, Si159 1.70", "H164": "I162 1.62"}, "bader_charges_e": {"Si159": 2.64, "I162": 0.0, "N163": -1.71, "H164": 0.0}, "gap_eV": {"r²SCAN+rVV10": 3.2, "HSE06-D3(BJ)": 4.0}, "dipole_e_Å": 0.16}, {"state": "the path's end", "is": "a minimum", "energy_eV": -0.22, "lengths_Å": {"Si159–N163": 1.69, "N163–H164": 3.44, "Si159–I162": 5.21, "H164–I162": 1.64}, "stiff_vibrations_per_cm": [1341, 1578, 2058, 2886, 3269, 3606], "bonded_neighbours_Å": {"Si159": "N134 1.67, N163 1.69, I161 2.49, I160 2.50", "I162": "H164 1.64", "N163": "H165 1.01, H166 1.03, Si159 1.69", "H164": "I162 1.64"}, "bader_charges_e": {"Si159": 2.64, "I162": -0.05, "N163": -1.71, "H164": 0.01}, "gap_eV": {"r²SCAN+rVV10": 3.17, "HSE06-D3(BJ)": 3.96}, "dipole_e_Å": 0.13}, {"state": "the surface after the step", "is": "a minimum", "lengths_Å": {"Si159–N163": 1.69}, "stiff_vibrations_per_cm": [1336, 1579, 2935, 3278, 3609], "bonded_neighbours_Å": {"Si159": "N134 1.67, N163 1.69, I160 2.49, I161 2.50", "N163": "H165 1.01, H166 1.03, Si159 1.69"}, "bader_charges_e": {"Si159": 2.64, "N163": -1.71}, "gap_eV": {"r²SCAN+rVV10": 3.33, "HSE06-D3(BJ)": 4.07}, "band_edges_from_the_vacuum_eV": {"r²SCAN+rVV10": {"highest_filled": -4.93, "lowest_empty": -1.61}, "HSE06-D3(BJ)": {"highest_filled": -5.55, "lowest_empty": -1.47}}, "dipole_e_Å": 0.18}, {"state": "the leaving gas", "is": "a molecule of HI", "lengths_Å": {"H164–I162": 1.61}, "stiff_vibrations_per_cm": [2341], "bonded_neighbours_Å": {"I162": "H164 1.61", "H164": "I162 1.61"}, "bader_charges_e": {"I162": 0.04, "H164": -0.04}, "homo_lumo_gap_eV": {"r²SCAN+rVV10": 5.61, "HSE06-D3(BJ)": 6.2}}]}, "structures": {"about": "Positions in Å of the reacting groups and the atoms that hold them, with the vacuum along +z. The slab is periodic in its plane, so two bonded atoms may be printed a cell apart. The minima and saddles are r²SCAN+rVV10's.", "the path's start": "N134 1.93 8.82 14.41; Si159 1.70 8.73 16.11; I160 3.81 10.18 16.86; I161 0.13 10.35 17.32; I162 2.76 6.72 17.33; N163 0.16 7.57 15.97; H164 -0.17 7.31 16.90; H165 -0.65 7.99 15.46; H166 0.37 6.68 15.46", "saddle 1": "N134 1.93 8.86 14.44; Si159 1.88 8.90 16.12; I160 3.12 10.74 17.28; I161 -0.38 9.82 17.03; I162 4.47 7.36 16.79; N163 1.31 7.16 16.58; H164 2.12 6.66 16.99; H165 0.54 7.20 17.24; H166 0.98 6.58 15.73", "saddle 2": "N134 1.96 8.83 14.37; Si159 1.99 8.77 16.04; I160 3.98 9.85 17.07; I161 0.10 10.01 17.10; I162 6.16 6.15 17.48; N163 2.06 7.14 16.49; H164 5.00 6.95 16.66; H165 2.06 6.89 17.47; H166 1.48 6.49 15.94", "the path's end": "N134 1.96 8.83 14.37; Si159 1.97 8.74 16.03; I160 4.01 9.75 17.09; I161 0.15 10.05 17.10; I162 6.28 6.19 17.49; N163 1.99 7.11 16.48; H164 5.34 7.49 17.14; H165 2.03 6.84 17.45; H166 1.41 6.47 15.92"}, "run_times": ["search for the lowest product with the learned potential PET-MAD and D3(BJ), 2 runs (164 to 166 atoms): 456 to 569 s each on 16 vCPUs (AMD EPYC, Intel Xeon).", "first guesses at the step's saddles with the learned potential PET-MAD and D3(BJ), 2 runs (164 to 166 atoms): 679 to 805 s each on 16 vCPUs (AMD EPYC, Intel Xeon).", "relaxations with a learned potential, and not DFT, 3 runs (162 to 166 atoms): 29 to 38 s each on one shared H100.", "checks of the proposed structures with the learned potential PET-MAD and D3(BJ), 3 runs (164 to 166 atoms): 35 to 248 s each on 8 vCPUs (AMD EPYC, Intel Xeon).", "search for the step's paths with the learned potential PET-MAD and D3(BJ) (166 atoms): 15,534 s on 16 vCPUs (AMD EPYC).", "searches for saddles and their ends with a learned potential, and not DFT, 3 runs (166 atoms): 24 to 351 s each on one shared H100.", "single points of a molecule or a capped cluster in HSE06-D3(BJ), ωB97M-V, r²SCAN+rVV10, in a triple-zeta basis, in PySCF, 9 runs (2 to 11 atoms): 7 to 127 s each on 8 vCPUs (AMD EPYC, Intel Xeon).", "CCSD(T) of a molecule or a capped cluster in a triple-zeta basis, with MP2 in a quadruple-zeta one, in PySCF, 6 runs (7 to 11 atoms): 247 to 663 s each on 16 vCPUs (AMD EPYC, Intel Xeon).", "CCSD(T) of a molecule or a capped cluster in a triple-zeta basis, with MP2 in a quadruple-zeta one, in PySCF, 3 runs (2 to 9 atoms): 7 to 325 s each on 8 vCPUs (AMD EPYC, Intel Xeon)."]}